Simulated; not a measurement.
{"formula": "Co", "space_group": "P6/mmm", "property": "optical response and colour of a metal", "method": {"name": "r²SCAN", "program": "dft", "known_error": "In our tests on 21 metals, its reflectance near 633 nm missed the measured one by 4 percentage points in the median, but by 19 to 28 in copper, TiN and AuAl₂, and in an earlier test by 38 in VN."}, "notes": ["The spectrum is that of independent particles, without local fields or spin–orbit coupling. The free electrons' damping isn't calculated, but taken as 0.1 eV. The transitions between bands are smeared by 0.1 eV, and their lifetimes, which would smooth peaks and dips, are left out.", "A reflectance is a flat surface's at normal incidence, and the colour is that of its mirror reflection in daylight. They and ε are means over polarisations. The film is free-standing and has that mean ε, and the sunlight is AM1.5G. The sphere is far smaller than the wavelength, and a value for a range is a mean over photon energy.", "These are the figures of the magnetic order that is given, and can change much with that order. The plasma energy and colour can be far off if the moments are false.", "The lowest plasmon is taken as the first energy at which ε₁ rises through zero with an ε₂ under 2, or under 5 if that zero is sharp. The strongest peak of energy loss can lie far higher. Over 8 eV ε₁ often grazes zero, so the plasmon can be many eV wide, and another zero could have counted. Its energy hasn't been tested against measurement.", "The remaining notes are on the crystal's structure and ground state.", "r²SCAN can give a metal moments that are too large, or that the real one lacks, and can choose the wrong order."], "caution": "The crystal's structure or ground state is in some doubt; see the notes after the results.", "values": {"unscreened_plasma_energy_of_free_electrons_eV": 6.69, "least_unscreened_plasma_energy_over_polarisations_eV": 6.53, "polarisation_of_plasmon_and_onset": "none, as they are those of the mean ε", "lowest_plasmon_eV": 14.52, "interband_onset_eV": null, "reflectance_percent": {"450 nm": 65, "550 nm": 68, "633 nm": 71, "650 nm": 72}, "permittivity_at_633_nm": {"ε1": -17, "ε2": 30}, "interband_ε2": {"0.5 eV": 27, "0.75 eV": 39, "1 eV": 37, "1.25 eV": 39, "1.5 eV": 45, "2 eV": 28, "3 eV": 16, "5 eV": 3.9}, "plasmonic_quality_−ε1/ε2_at_633_nm": 0.55, "colour_CIELAB": {"L*": 86, "a*": 1, "b*": 2, "C*": 2}, "sunlight_absorbed_by_an_opaque_piece_percent": 30, "daylight_through_a_10_nm_film_percent": 15, "width_of_hyperbolic_range_eV": 0.0, "absorption_of_a_small_sphere_in_water_um2_per_um3": {"400 to 700 nm": 11, "700 to 1350 nm": 3.3}, "mean_interband_ε2_from_800_to_2500_nm": 38}, "measured": ["Measured on Co (P63/mmc): plasma energy 3.97 eV (Drude fit by eye to infrared optical constants)."], "structure": {"cell": {"a": 3.939, "c": 2.412}, "sites": [["Co", "1a", 0, 0, 0], ["Co", "2d", "1/3", "2/3", 0.5]], "relaxed_in": "r²SCAN", "starting_structure": "a calculated one from the Open Quantum Materials Database"}, "ground_state": {"method": "r²SCAN", "program": "dft", "energy_above_hull_meV_per_atom": 102, "magnetic_order": "ferromagnetic"}, "notes_on_the_results": {"notes": ["The free electrons' plasma energy is 6.69 eV (6.5 across c and 7.0 along c). The mean ε₁ first rises through zero at 6.50 eV, but with an ε₂ of 3.7 that is too damped to count as a plasmon. With such a loss a zero counts only if its width is under a fifth of its energy, and this one's width is 3.98 eV. The lowest zero that is sharp, or has little loss, is the plasmon at 14.52 eV.", "Up to 8 eV, the mean ε₂ of the transitions between bands has local peaks of 47 at 1.6 eV and 7.1 at 7.1 eV. It is already over 1 at 0.3 eV, the lowest energy that is looked at, so no onset is given. A clear window, in which it stays under 1 just above the plasmon, is looked for only where the plasmon lies under 5 eV.", "At 633 nm, depending on the polarisation, it reflects 73% across c and 68% along c, a contrast of 5 points.", "The absorption of a small sphere of it in water has no strong, clear peak between 0.5 and 5 eV, but rises to 127 μm² per μm³ by 5 eV. The sphere's plasmon needs ε₁ near −3.5 and a small ε₂.", "From 1.38 eV to 1.64 eV, ε₁ is negative for one polarisation and positive for another, and that is the widest of several such stretches. But to count as hyperbolic it has to be larger in size than ε₂ in both, and no such range is 0.05 eV wide. Within that stretch it comes nearest at 1.56 eV, where ε is −11 + 53i across c and 8.0 + 39i along c.", "The remaining notes are on the crystal's structure and ground state.", "The crystal lies 102 meV per atom above another structure of this formula, one from the Materials Project in space group Im-3m.", "Another structure of this formula, a measured one (COD 9010968) in space group Fm-3m, lies 96 meV per atom below the crystal."]}, "run_times": {"this_property": ["r²SCAN single point with independent-particle optics (3 atoms, 7,803 k-points, 57 bands, k·p interpolation between the k-points, spin-polarised): 3.3 min on 4 vCPUs (Intel Xeon)."]}}